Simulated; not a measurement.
{"series": "F in place of O, in a stack of amorphous HfO₂ between TiN(001) electrodes, by its depth", "what_changes": "its depth", "about": "These values are gathered from the members' own records, and the series may have further members that aren't given here. A pair of members is compared in the methods that have both. The methods disagree on it if two put it in opposite orders, each by more than any stated margin, and it's otherwise too close to tell if one is within that margin. Signs are counted likewise. A percentage is null where the mean size is within the margin. Agreement between methods doesn't show that they're right.", "quantities": [{"quantity": "the formation energy at the electrode's Fermi level, with atoms from their elements, in eV", "methods_and_checks": ["Plane-wave PAW DFT, with waves that fade out about a cutoff of 510 eV and end at 561, a shifted 2×2×1 k-mesh and 0.2 eV of Gaussian smearing, extrapolated to none. The meta-GGA r²SCAN relaxed all the atoms, and so did the screened hybrid HSE06 for a defect that was put over 3.5 Å into the oxide. The other values, with the meta-GGA LAK's and the GGA PBEsol's, are single points on r²SCAN's structures. Each functional's last run had a search for lower electronic states, and a free spin unless a note says otherwise. A hybrid gives the oxide the widest gap of these, and is the least suited to the metal. Against 10 measured barriers for electrons, in stacks with stoichiometric interfaces, HSE06 was 1.34 eV off on average (42% of their size), mostly too low. That failed our check, as it did no better between like cases than predicting no change. Against 8 measured barriers for electrons, in stacks with oxidised interfaces, HSE06 was 0.80 eV off on average (25% of their size), mostly too low. That failed our check, as it did no better between like cases than predicting no change. A defect's shift of the barrier had the measured sign in 9 of 9 cases in HSE06, as a median over sites, though 7 of those medians were under 0.1 eV. No formation energy or size of a shift was checked. The members also differ in their sites' own bonding. The cell is neutral, so any charge on the defect comes from the electrodes, whose Fermi level sets it. Every value is for this cell's 8.6 × 10¹³ defects per cm², with no correction to a lone defect. Inside the oxide that density favours smaller charges, lowers a positive defect's levels and raises a negative one's. No value has vibrations or temperature. "], "members": [{"member": "2.0 Å from the electrode's outer plane at interface 1, where O150 had two Hf and one Ti", "HSE06": 0.57, "LAK": 0.59, "r²SCAN": 0.55, "PBEsol": 0.5}, {"member": "4.5 Å from the electrode's outer plane at interface 1, in the amorphous HfO₂, where O148 had three Hf", "note": "Its charge state is +1 in LAK and r²SCAN. In HSE06 and r²SCAN the bonding also changed over 5 Å from the defect (Hf231–O250, Hf134–O191 and Hf192–O226), which is particular to this model, and the bands' shifts include that dipole. Atoms there moved by up to 0.7 Å, so in another cell the energy could differ by half an eV or more. In HSE06 the spins of far atoms differ from the clean stack's, which adds noise to that energy.", "HSE06": -0.68, "LAK": -0.62, "r²SCAN": -0.64}, {"member": "8.5 Å from the electrode's outer plane at interface 1, in the amorphous HfO₂, where O250 had three Hf", "note": "Its charge state is +1 in HSE06, LAK and r²SCAN.", "HSE06": 0.64, "LAK": 0.6, "r²SCAN": 0.6}], "agreement": {"margin": 0.05, "all methods": {"on_each_member's_sign": {"agree": 3, "disagree": 0}, "on_each_pair's_order": {"agree": 2, "disagree": 0, "too_close_to_tell": 1}}, "LAK against HSE06": {"on_each_member's_sign": {"agree": 3, "disagree": 0}, "on_each_pair's_order": {"agree": 2, "disagree": 0, "too_close_to_tell": 1}, "mean_difference": 0.0133, "mean_absolute_difference_as_percent_of_the_mean_size": 6.3, "mean_absolute_difference_in_changes_between_members_as_percent_of_their_mean_size": 7.6}, "r²SCAN against HSE06": {"on_each_member's_sign": {"agree": 3, "disagree": 0}, "on_each_pair's_order": {"agree": 2, "disagree": 0, "too_close_to_tell": 1}, "mean_difference": -0.00667, "mean_absolute_difference_as_percent_of_the_mean_size": 5.3, "mean_absolute_difference_in_changes_between_members_as_percent_of_their_mean_size": 6.1}}}, {"quantity": "the shift of the electron barrier at the nearer interface, in eV", "methods_and_checks": ["Plane-wave PAW DFT, with waves that fade out about a cutoff of 510 eV and end at 561, a shifted 2×2×1 k-mesh and 0.2 eV of Gaussian smearing, extrapolated to none. The meta-GGA r²SCAN relaxed all the atoms, and so did the screened hybrid HSE06 for a defect that was put over 3.5 Å into the oxide. The other values, with the meta-GGA LAK's and the GGA PBEsol's, are single points on r²SCAN's structures. Each functional's last run had a search for lower electronic states, and a free spin unless a note says otherwise. A hybrid gives the oxide the widest gap of these, and is the least suited to the metal. Against 10 measured barriers for electrons, in stacks with stoichiometric interfaces, HSE06 was 1.34 eV off on average (42% of their size), mostly too low. That failed our check, as it did no better between like cases than predicting no change. Against 8 measured barriers for electrons, in stacks with oxidised interfaces, HSE06 was 0.80 eV off on average (25% of their size), mostly too low. That failed our check, as it did no better between like cases than predicting no change. A defect's shift of the barrier had the measured sign in 9 of 9 cases in HSE06, as a median over sites, though 7 of those medians were under 0.1 eV. No formation energy or size of a shift was checked. The members also differ in their sites' own bonding. The cell is neutral, so any charge on the defect comes from the electrodes, whose Fermi level sets it. Every value is for this cell's 8.6 × 10¹³ defects per cm², with no correction to a lone defect. Inside the oxide that density favours smaller charges, lowers a positive defect's levels and raises a negative one's. No value has vibrations or temperature. "], "members": [{"member": "2.0 Å from the electrode's outer plane at interface 1, where O150 had two Hf and one Ti", "HSE06": -0.15, "LAK": -0.15, "r²SCAN": -0.14, "PBEsol": -0.13}, {"member": "4.5 Å from the electrode's outer plane at interface 1, in the amorphous HfO₂, where O148 had three Hf", "note": "Its charge state is +1 in LAK and r²SCAN. In HSE06 and r²SCAN the bonding also changed over 5 Å from the defect (Hf231–O250, Hf134–O191 and Hf192–O226), which is particular to this model, and the bands' shifts include that dipole. Atoms there moved by up to 0.7 Å, so in another cell the energy could differ by half an eV or more. In HSE06 the spins of far atoms differ from the clean stack's, which adds noise to that energy.", "HSE06": -0.09}]}]}